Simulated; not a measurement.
{"formula": "BaCdCoF6", "space_group": "P-31c", "property": "a calculation that gave no result", "of": {"calculation": "a search for hops in a learned potential", "settings": {"ion": "Ba", "by": "vacancy"}}, "method": {"name": "a search for hops in a learned potential, for the crystal as relaxed in r²SCAN+U (U = 2.3 eV on Co)", "program": "UPET 0.3.1, and the DFT code"}, "notes": ["The remaining notes are on the crystal's structure and ground state.", "In our tests on five chlorides and bromides, the gap in r²SCAN with a U was up to 1.5 eV too narrow. We have tested no fluoride, whose gap may be several eV too narrow.", "r²SCAN+U can choose the wrong magnetic order, or give one to a crystal that really has none."], "caution": "The crystal's structure or ground state is in some doubt; see the notes after the results.", "structure": {"cell": {"a": 5.664, "c": 10.966}, "sites": [["Ba", "2b", 0, 0, 0], ["Cd", "2c", "1/3", "2/3", 0.25], ["Co", "2d", "2/3", "1/3", 0.25], ["F", "12i", 0.0237, 0.3762, 0.6457]], "relaxed_in": "r²SCAN+U (U = 2.3 eV on Co)", "starting_structure": "a calculated one from the Alexandria database"}, "ground_state": {"method": "r²SCAN+U", "program": "dft", "energy_above_hull_meV_per_atom": 52, "magnetic_order": "ferromagnetic", "kind_of_order_is_decided_in_this_method": false}, "notes_on_the_results": {"notes": ["No barrier is given for Ba by vacancies, since in the learned potential PET-OMat the defect relaxes in ways that differ by 0.18 eV on like sites. So DFT had no sound path to calculate. The search ran in the learned potential PET-OMat, in a supercell of 54 atoms that repeats every 9.8 Å, with the crystal's lattice held. The vacancy and its saddles were then relaxed again in a cell of 324 atoms (17.0 Å), whose energies are given. The potential has no notion of charge. Energies are counted from the vacancy's lowest form. The hops are one of 5.66 Å along a, with its saddle at 0.22 eV (1.34 in the smaller cell); one of 5.48 Å along c, at 1.01 eV (1.80 in the smaller cell). As the potential relaxes them, without DFT, the hops that it followed to a saddle cross the crystal in the ab plane at 0.22 eV, which fails a check and may be far off. That figure doesn't count as a value. Every barrier, place, length and energy here, but the perfect crystal's, comes from structures that the learned potential relaxed and DFT didn't. Within one search, any second potential only recalculates the energies, with no atom moved, and its figures aren't given here.", "The remaining notes are on the crystal's structure and ground state.", "The magnetic order is undecided, since the lowest states are too close to rank with confidence."]}, "run_times": {"this_calculation": ["The learned potential PET-OMat, relaxations and nudged elastic bands for a vacancy's hops, then single points of the smaller cell in MACE-MPA-0 (53 atoms, at least 2 paths, minima and saddles relaxed again with 323 atoms): 5.4 min on 16 vCPUs (Intel Xeon)."]}}